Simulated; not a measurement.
{"formula": "Hf2MnB2", "space_group": "P4/mbm", "property": "relaxed structure and formation energy", "method": {"name": "r²SCAN", "program": "dft", "known_error": "On alloys and other crystals with few anions or none in our tests, it missed measured formation enthalpies by 0.05 eV per atom and volumes by 1.5% on average. Its competing phases and elements may have used any of our builds. Put on one zero, their energies agreed within 0.13 meV per atom in nine of ten, but about one magnetic run in fifty ended in another state."}, "notes": ["A learned potential took the relaxation's first steps, and DFT finished it. No distortion of lower symmetry was looked for, except any that an order of spins or orbitals brings, so the crystal may be unstable against one.", "The values with spin–orbit coupling rest on a further run, with no atom moved. All the others leave it out.", "The hull is built from a list of measured and predicted phases of these elements, in the same method. Most of those were relaxed by a learned potential and then loosely by DFT, which in a few left the potential's cell as it was.", "In our tests the cohesive energies of 22 transition metals missed by 0.4 eV per atom on average, and a compound carries its elements' errors in proportion.", "The states at the Fermi level are averaged over about 0.1 eV.", "Our list of phases has no other structure of this formula, so none was compared."], "structure": {"cell": {"a": 6.071, "c": 3.336}, "sites": [["Hf", "4g", 0.1851, 0.6851, 0], ["Mn", "2b", 0, 0, 0.5], ["B", "4h", 0.3947, 0.8947, 0.5]], "relaxed_in": "r²SCAN", "before_relaxation": {"source": "a calculated one, made by putting other elements into a structure from the Materials Project or the Crystallography Open Database and relaxing it with the learned potential PET-OMat", "space_group": "P4/mbm", "cell": {"a": 6.063, "c": 3.367}, "sites": [["Hf", "4g", 0.1843, 0.6843, 0], ["Mn", "2b", 0, 0, 0.5], ["B", "4h", 0.3937, 0.8937, 0.5]]}}, "values": {"formation_energy_eV_per_atom": -0.637, "energy_above_hull_meV_per_atom": 63, "cohesive_energy_eV_per_atom": 6.3, "band_gap_eV": 0.0, "states_at_fermi_level_per_eV_per_atom": 0.28, "unenhanced_sommerfeld_coefficient_mJ_per_K2_per_mol_of_atoms": 0.66, "density_g_per_cm3": 11.71, "volume_Å3_per_atom": 12.29, "magnetic_order": "none", "formation_energy_with_spin_orbit_eV_per_atom": -0.641, "band_gap_with_spin_orbit_eV": 0.0, "states_at_fermi_level_with_spin_orbit_per_eV_per_atom": 0.29, "dimensions_of_bonding": 3, "is_polar": false, "nearest_neighbours_Å": {"B–B": 1.81, "Hf–B": 2.45, "Mn–B": 2.48}, "neighbours": {"Hf": "6 B (2 at 2.45 and 4 at 2.47 Å), 4 Mn at 2.77 Å and 7 Hf (4 at 3.14, 1 at 3.18 and 2 at 3.34 Å)", "Mn": "4 B at 2.48 Å and 8 Hf at 2.77 Å", "B": "1 B at 1.81 Å, 6 Hf (2 at 2.45 and 4 at 2.47 Å) and 2 Mn at 2.48 Å"}, "shortest_distances_of_other_pairs_Å": {"Mn–Mn": 3.34}, "lowest_mixture_of_other_formulas": [{"formula": "HfB2", "space_group": "P6/mmm", "share_of_atoms": 0.6, "formation_energy_eV_per_atom": -1.07, "structure_is_from": "the Materials Project"}, {"formula": "HfMn2", "space_group": "P6_3/mmc", "share_of_atoms": 0.3, "formation_energy_eV_per_atom": -0.192, "structure_is_from": "the Materials Project"}, {"formula": "Hf", "share_of_atoms": 0.1}], "energy_above_that_mixture_meV_per_atom": 63}, "notes_on_the_results": {"notes": ["The formation energy is relative to hcp Hf, antiferromagnetic δ-Mn (lower in r²SCAN than its usual form) and α-rhombohedral B.", "No lower state came from starting with parallel or opposed spins. The first, coarse run had moments, which died in the relaxation.", "Its electrons could fill whole bands, but these overlap the next by at least 1.71 eV."]}, "run_times": {"relaxation_and_ground_state": ["r²SCAN single point, 15 runs: from 10 s (10 atoms, 252 k-points, light settings) to 57 s (20 atoms, 128 k-points, spin-polarised, light settings) on 4 vCPUs (AMD EPYC), summing to 6.0 min.", "r²SCAN single point, 3 runs (20 atoms, spin-polarised, light settings): from 16 s (108 k-points) to 31 s (160 k-points) on 16 vCPUs (AMD EPYC), summing to 65 s.", "r²SCAN relaxation, 7 runs: from 9 s (20 atoms, 144 k-points, 5 steps) to 48 s (20 atoms, 126 k-points, spin-polarised, 8 steps) on 16 vCPUs (AMD EPYC), summing to 2.8 min.", "r²SCAN single point with band energies (10 atoms, 350 k-points, bands at 183 k-points): 8 s on 16 vCPUs (AMD EPYC).", "r²SCAN single point with density of states (10 atoms, 225 k-points, 1,800-point k-mesh for the density of states): 17 s on 4 vCPUs (AMD EPYC).", "r²SCAN+SOC single point with density of states (10 atoms, 225 k-points, 1,800-point k-mesh for the density of states): 21 s on 16 vCPUs (AMD EPYC).", "Together these used 94 vCPU-minutes."]}}